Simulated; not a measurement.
{"formula": "AlF3", "space_group": "P4/nmm", "property": "point defect", "of": {"defect": "Al vacancy", "site": ["Al", "2c", 0.25, 0.25, 0.0907]}, "method": {"name": "r²SCAN supercell at one k-point, searched from several starting structures in PBEsol, corrected for its size, and set against HSE06's band edges", "program": "VASP 6.6.1, with our DFT code for the band edges and the permittivity, and pydefect 0.10.1 for the correction", "known_error": "This sort of defect wasn't checked systematically, but donors' levels deeper than 0.1 eV were 0.4 eV from measured ones on average, and anion vacancies' 0.6 eV; formation energies were 0.5 eV off for Schottky and Frenkel pairs, nearly all in halides, and a like calculation of neutral oxygen vacancies was 0.8 eV off."}, "notes": ["Each charge's spin was chosen at a k-point that splits degenerate levels, and in PBEsol unless another came close there, so a higher one may be the true one. Only the nearest neighbours are listed, so longer bonds may be left out.", "The remaining notes are on the crystal's structure and ground state.", "A real form can lie above another if it is made at high pressure or temperature. DFT can also misrank two forms, as r²SCAN puts rutile above anatase, and hcp Co above bcc.", "The gap of a halide in r²SCAN is typically 25 to 35% too narrow, by our tests."], "caution": "Some of these results are doubtful; see the notes after them.", "structure": {"origin_choice": 2, "cell": {"a": 10.2, "c": 7.188}, "sites": [["Al", "2c", 0.25, 0.25, 0.0907], ["Al", "2c", 0.25, 0.25, 0.5876], ["Al", "4d", 0, 0, 0], ["Al", "8i", 0.25, 0.5864, 0.6715], ["F", "2c", 0.25, 0.25, 0.3378], ["F", "2c", 0.25, 0.25, 0.8412], ["F", "4f", 0.75, 0.25, 0.2448], ["F", "8h", 0.1267, 0.8733, 0.5], ["F", "8i", 0.25, 0.0764, 0.5887], ["F", "8j", 0.1212, 0.1212, 0.0909], ["F", "16k", 0.0516, 0.6225, 0.1629]], "relaxed_in": "r²SCAN", "starting_structure": "a measured one from the Crystallography Open Database"}, "values": {"stable_charges": null, "transition_levels": null, "formation_energy_with_fermi_level_at_valence_band_top_eV": null, "formation_energy_with_fermi_level_in_mid_gap_eV": null}, "ground_state": {"method": "r²SCAN", "program": "our DFT code", "energy_above_hull_meV_per_atom": 23, "magnetic_order": "none"}, "notes_on_the_results": {"notes": ["Charges from +1 to −3 were calculated, in a supercell of 128 atoms whose images lie 12.5 Å apart. There, at one mean-value k-point, away from Γ, VASP relaxed 39 defect structures with PBEsol, and then, with r²SCAN, the best at each charge that the defect held. A relaxation stops, often at its first step in the second functional, once it is predicted to gain under 4 meV more in the first or 8 meV in the second, and that gain is counted. One that runs out of steps may have up to 50 meV left. The size correction (after Kumagai and Oba) uses a static permittivity of 4.4 to 4.8 by axis. Of three sites it is on the one that is lowest at a charge of −3, by 0.59 and 0.98 eV in PBEsol. Its other charges were started only there, and on another site its levels may differ. Of the four sites that Al has, only three were calculated.", "The band edges are HSE06's, by our DFT code, 10.0 eV apart. Aligned by the mean electrostatic potential, HSE06's valence-band top lies 1.17 eV below r²SCAN's, and its conduction-band bottom 0.25 eV above r²SCAN's, whose gap is 8.61 eV with the supercell's settings. Unless it is said below, a deep level stays put while those edges move, so its depth changes by that edge's shift.", "The defect's levels aren't settled, since at a charge of −1 a run didn't finish or didn't settle.", "The study goes on without counting those runs of the defect, so none of the numbers below is settled. As the Fermi level rises through the gap, the defect's charge goes from +1 to 0, then −2, then −3. (+1/0) lies 1.19 eV above the valence-band top and 8.84 eV below the conduction-band bottom. (0/−2) isn't settled: it comes out 2.48 eV above the valence-band top and 7.54 eV below the conduction-band bottom, but would move towards the trapped hole's level by as much as that one is too deep, divided by its change of charge. The crossing (0/−3) doesn't depend on that, and lies 3.90 eV above the valence-band top. (−2/−3) lies 6.73 eV above the valence-band top and 3.29 eV below the conduction-band bottom: its hole traps itself on a single F (one with 1 Al neighbour). That comes from the closed shell's own orbital, counted from the band edge, which avoids the self-interaction that spreads such a carrier. This level moves with that edge, so HSE06's shift is no part of its depth.", "At a charge of −3, its 6 nearest F (at first 1.78 to 1.86 Å away) move by up to 0.5 Å outwards. At a charge of 0, with one unpaired electron and 88% of the atoms' spin on three F, one F atom nearby moves 2.3 Å, into the empty site, and then has 1 F at 1.69 Å and 1 Al at 1.86 Å, while one other F atom moves 1.4 Å, and 3 atoms have between them formed 2 F–F bonds of 1.68 Å. At a charge of +1, with four unpaired electrons and 91% of the atoms' spin on six F, one F atom nearby moves 1.8 Å, and then has 2 F at 1.90 Å. At a charge of −2 the defect has the trapped hole. 95% of its orbital is on one F. The F's bond to Al, of 1.63 Å, lengthens by 0.30 Å.", "Formation energy, not settled: 1.70 eV with the Fermi level in mid-gap (5.57 eV at the valence-band top and −11.62 eV at the conduction-band bottom), under the conditions of growth that favour the defect most, with a chemical potential, counted from the element at 0 K, of −12.12 eV for Al, in equilibrium with F₂ gas at 1000 K and 1 bar. Under the conditions that favour it least, it costs 12.12 eV more. Where the energy is below zero, the defect would form until it had moved the Fermi level.", "At a charge of −2 the defect can capture an electron from the conduction-band bottom, which frees 3.29 eV. Its luminescence isn't settled, since its levels aren't, so these numbers are only for information. The atoms then move, by 2.2 amu^½ Å in mass-weighted distance, and give 1.92 eV to phonons, so the emission peaks at 1.37 eV. Of that relaxation, 0.52 eV is the correction for the cell's size, mostly for the ions' polarisation beyond it. The motion and its forces are only those within the cell. By the forces that set off that motion, the phonons' mean energy is 70 meV, and so the Huang–Rhys factor is 28. That makes the band 0.86 eV wide at half its height in the cold, and 0.92 eV at 300 K. The two states' parabolas cross 0.24 eV up, which is the classical barrier to capture without light. Any error in HSE06's gap passes into these energies.", "At a charge of +1 and −1 at least one starting structure didn't settle, or rearranged the whole cell, and is left out. At a charge of −1 or above, the vacancy's holes can bond the anions around it in many ways. So further starting structures brought those anions together, or moved one towards the empty site. The most promising new structures, if any, were also relaxed in r²SCAN, and count where it finds them clearly lower. A still lower one isn't ruled out.", "The remaining notes are on the crystal's structure and ground state.", "The crystal lies 23 meV per atom above another structure of this formula, a measured one (COD 1000467) in space group R-3c."]}, "run_times": {"this_property": ["Our DFT code, r²SCAN single point (64 atoms, 16 k-points): 34 s on 4 vCPUs (AMD EPYC).", "Our DFT code, HSE06 single point (64 atoms, 8 k-points): 1.8 min on 32 vCPUs (AMD EPYC).", "Our DFT code, r²SCAN single point with band energies (64 atoms, 36 k-points, bands at 4 k-points): 17 s on 16 vCPUs (AMD EPYC).", "Our DFT code, r²SCAN DFPT Γ-point phonons, permittivity and Born charges with their ground state (64 atoms, 16 k-points, further k-points of its own for the field's response): 3.8 min on 16 vCPUs (AMD EPYC).", "pydefect, finite-size charge corrections, 46 runs: 2 to 3 s each on 4 vCPUs, summing to 1.9 min.", "Its runs, timed or not, include those on the perfect crystal, and any on an element, but not those behind its hull of competing phases."]}}